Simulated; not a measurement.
{"property": "capture of carriers at a defect's level", "host": "β-Ga₂O₃", "formula": "Ga2O3", "space_group": "C2/m", "defect": "Hf on a site of Ga next to Li on a site of Ga", "symbol": "Hf_Ga–Li_Ga", "level": "(+2/+1)", "lies_on": "site 1 of Ga's 2 kinds (4 O at a mean 1.84 Å in the crystal) and site 2 of Ga's 2 kinds (6 O at a mean 2.00 Å in the crystal)", "series": ["Capture at the levels of Hf_Ga–Li_Ga in β-Ga₂O₃", "Capture at the (+2/+1) level of Hf_Ga in β-Ga₂O₃, alone and with a neighbouring defect", "Capture at the (+2/+1) level of Li_Ga in β-Ga₂O₃, alone and with a neighbouring defect"], "method": "Every value is calculated by DFT, and not measured, in our plane-wave PAW DFT code. Each is under its method's name: the screened hybrid HSE06; DD-r²SCAN, which is r²SCAN with a share of 1/ε∞ = 0.265 of unscreened exact exchange; the middle-range hybrid HISS; or plain r²SCAN, whose gap is too narrow. The cell has 170 sites, on r²SCAN's lattice, with one mean-value k-point and smooth cutoffs centred on 510 eV (HSE06 and HISS) and 540 eV (DD-r²SCAN and r²SCAN). Each charge's start came from a search of many sites, shapes and spins in r²SCAN and HSE06, on an earlier build. HSE06 relaxed those starts. To find two states that a downhill path joins, one charge's structure is then given the other charge and relaxed. Each method relaxed both states at those spins, and followed each along the line through the minima, with closed shells kept unpolarised. Lower electronic states were searched for at both minima's structures, and not at the other points. The points take a looser SCF tolerance than the default, which moved a test's energy by under 0.2 meV. Where the carrier leaves its orbital on the defect, the difference of the two curves is extended as a straight line. Levels have Kumagai and Oba's correction (Phys. Rev. B 89, 195205), and count from that method's own band edges. The ions beyond the cell are added, as a second vibration that a point charge displaces, to the relaxation energies, Huang–Rhys factors, light, barriers and cross-sections. Cross-sections follow Alkauskas, Yan and Van de Walle (Phys. Rev. B 90, 075202), on each method's anharmonic curves. All take HSE06's electron–phonon coupling with the bands within 26 meV of the edge, uncorrected for the cell's charge, and a point charge's Sommerfeld factor at HSE06's harmonic mean mass. That analysis is by our own code. There is no spin–orbit coupling, dispersion term, vibrational entropy or narrowing of the gap by vibrations.", "lab_check": {"result": "This kind missed most of the marks that were set before it was compared with measurements. Only its levels passed. The figures are HSE06's, mostly for Si, Ge and GaN, and no gate oxide or silicon nitride was checked.", "levels": "Passed in HSE06 and DD-r²SCAN, and missed in the other two. 55 of 57 were found, and missed by 0.13 eV on average (10% of the gap), and by up to 0.67. DD-r²SCAN's missed by 0.13, HISS's by 0.18 and r²SCAN's by 0.28. Differences within a host missed by 0.14 eV, which is 90% of their mean size, though those over 0.2 eV had the right sign in 93% of pairs. The only three in oxides (Ga₂O₃ and ZnO) were all about 0.4 eV too shallow (34 to 71% of their depth). HSE06's gaps of GaN and AlN are 8% too narrow, and the other hybrids' 5 to 16% too wide. Oxides' gaps may be further off.", "relaxation_energies": "Missed. 20 were too large by 0.17 eV on average (53% of the measured mean), as an offset and not a factor, and the other hybrids' were larger still. In GaN about 0.07 eV of that comes from how the measured ones are defined. Changes within a host were good to 28%, and those over 0.1 eV had the right sign in 96% of pairs. Ten phonon energies were 37% too low, largely as they leave out the ions beyond the cell.", "light": "Missed. All 16 energies were too low, by 0.45 eV on average (17%; DD-r²SCAN's missed by 12% and HISS's by 11%) and by up to 1.3 in ZnO, though changes over 0.2 eV within a host all had the right sign. Ten widths in GaN were within 11% on average, but their order was unreliable.", "cross_sections": "Missed badly. 30 of 44 got a value. The 16 that release under three times their relaxation energy were off by a median factor of 10, and by up to 10⁵. The other 14 were off by a median factor of about 6,000, and by up to 10¹⁰ or more, nearly all too low, as were all 7 at attractive centres.", "barriers": "Missed. The cross-sections' own had a value for only 11, which missed by 0.02 eV on average, or as much as their size. Of the 16 classical barriers on the curves, 8 were under 0.1 eV, and the rest were 0.12 to 2.3 eV. So a high barrier or a small cross-section here doesn't show that the real capture is slow."}, "known_error": "A random sample, of 69 levels of 25 defects, was repeated in HSE06 in a cell about twice as large, at one k-point. In gaps over 2 eV the levels moved by 0.3% of the gap on average, the relaxation energies by 1.5% of their mean and the barriers by 5% of theirs. In narrower gaps those were 1.3%, 7% and 27%, the last mostly in a few cases. Cross-sections typically moved under twofold, but at worst by over 10⁵ (in Ge). By the later, fuller set of those repeats, about one in nine distances between the minima, and one in seven Huang–Rhys factors, moved by 10% or more. Searching 26 crossings in all coordinates changed their barriers by about 20% of their mean, and lowered 5 by over 0.1 eV. In a small cell, VASP's HSE06 repeated 172 sums of the two relaxation energies to 0.3% of their mean in the wider gaps, and to 0.5% in the narrower. In one more it ended in another electronic state, and was 55% higher. A barrier that rests on an extended curve is rough. Searching 61 defects again, with three times the random moves, found a lower state at 7 of their 183 stable charges (4%).", "definitions": "Q is the mass-weighted distance along the straight line from the higher charge's minimum (x = 0) to the lower's (x = 1). A charge's relaxation energy is its energy at the other's structure above its own minimum. Its phonon energy is from the cell's curvature along Q about that minimum, and its Huang–Rhys factor counts the phonons in its relaxation. A barrier on the curves is the least classical energy at which the two states meet, with the carrier at its band's edge. Tunnelling or a crossing off the line can make a real activation energy far lower, and a repulsive centre's field adds to it. Marcus's is (released − λ)²/4λ, for the mean relaxation energy λ, where the two are within twofold. A capture is inverted if it releases more than the final charge's relaxation energy. Light's energies are vertical ones, between the level and that band's edge. They're given where they lie in the gap and both charges keep the carrier on the defect, and don't show that it glows. A width is at half height, for a Gaussian. It takes one vibration along the line for all those in the cell, and so is narrower than they would give wherever soft and stiff ones both take part. A cross-section is for direct capture by many phonons alone, into one final structure, and is the coefficient over √(3kT/m), with the density-of-states mass. It leaves out capture through excited or hydrogen-like states, other vibrations, Auger capture and light, so a real one can be far larger. The carrier is taken to be in its band, though many oxides trap holes by themselves. A host's atom between the sites, with an empty site beside it, has sometimes just swung aside by about 1 Å, with its bonds whole. A small v is a vacancy.", "notes_with_values_in_HSE06_unless_they_name_another_method": ["In this host HSE06 traps a hole with no defect, about 0.24 eV from its band's edge. So a defect binds one only by as much as its level is deeper than that.", "Some of these results are doubtful; see the notes after them."], "band_gap_eV": {"HSE06": 4.21, "DD-r²SCAN": 5.54, "HISS": 5.39, "r²SCAN": 3.02}, "level_above_valence_band_eV": {"HSE06": 0.67, "DD-r²SCAN": 1.47, "HISS": 1.29, "r²SCAN": -0.09}, "distance_between_the_minima_u½Å": {"HSE06": 2.59, "DD-r²SCAN": 2.66, "HISS": 2.7, "r²SCAN": 2.14}, "longest_move_of_an_atom_Å": {"HSE06": 0.2, "DD-r²SCAN": 0.19, "HISS": 0.18, "r²SCAN": 0.18}, "part_of_each_relaxation_energy_from_ions_beyond_the_cell_eV": 0.3, "states": [{"charge": 2, "net_spin_μB": 3, "structure_in_HSE06": "One Hf lies on a 6-fold site of Ga, with 6 O at 2.01 to 2.17 Å. One Li lies on a 4-fold site of Ga, with 4 O at 1.82 to 1.93 Å. Those two atoms are 3.33 Å apart.", "relaxation_is_a_rough_one_from_an_extended_curve_in": "HSE06 and r²SCAN", "relaxation_energy_eV": {"HSE06": 1.14, "DD-r²SCAN": 1.31, "HISS": 1.38, "r²SCAN": 0.64}, "phonon_energy_meV": {"HSE06": 33, "DD-r²SCAN": 34, "HISS": 34, "r²SCAN": 29}, "Huang_Rhys_factor": {"HSE06": 30.0, "DD-r²SCAN": 34.0, "HISS": 35.0, "r²SCAN": 15.0}}, {"charge": 1, "net_spin_μB": 2, "structure_in_HSE06": "One Hf lies on a 6-fold site of Ga, with 6 O at 2.03 to 2.15 Å. One Li lies on a 4-fold site of Ga, with 4 O at 1.82 to 1.94 Å. Those two atoms are 3.27 Å apart.", "relaxation_energy_eV": {"HSE06": 1.13, "DD-r²SCAN": 1.41, "HISS": 1.49, "r²SCAN": 0.71}, "phonon_energy_meV": {"HSE06": 37, "DD-r²SCAN": 39, "HISS": 40, "r²SCAN": 31}, "Huang_Rhys_factor": {"HSE06": 26.0, "DD-r²SCAN": 32.0, "HISS": 34.0, "r²SCAN": 17.0}}], "electron_capture": {"reaction": "Hf_Ga–Li_Ga(+2) + e⁻ → Hf_Ga–Li_Ga(+1)", "centre": "attractive", "energy_released_eV": {"HSE06": 3.54, "DD-r²SCAN": 4.07, "HISS": 4.1, "r²SCAN": 3.11}, "barrier_rests_on_an_extended_curve_in": "DD-r²SCAN, HISS and r²SCAN", "barrier_on_the_curves_eV": {"HSE06": "not found, as the level stops moving", "r²SCAN": "over 2.5"}, "Marcus's_barrier_eV": {"HSE06": 1.27, "DD-r²SCAN": 1.35, "HISS": 1.25, "r²SCAN": 2.21}, "emitted_light_eV": {"HSE06": 2.41, "DD-r²SCAN": 2.66, "HISS": 2.62, "r²SCAN": 2.4}, "its_width_at_0_K_eV": {"HSE06": 0.43, "DD-r²SCAN": 0.57, "HISS": 0.6, "r²SCAN": 0.42}, "absorbed_light_that_frees_the_carrier_eV": {"DD-r²SCAN": 5.38}, "doubts_on_the_cross_section": "The coupling along the line is very weak, as it is where symmetry forbids it, so other vibrations, or a band just past the edge, may carry the capture. An attractive centre often captures much faster through its hydrogen-like states.", "direct_multiphonon_cross_section_at_300_K_cm²": {"DD-r²SCAN": "under 1e-24", "HISS": "under 1e-24", "r²SCAN": "under 1e-24"}, "in_HSE06": {"coupling_eV_per_u½Å": 0.0008, "coupling_taken_at": "Hf_Ga–Li_Ga(+2)", "Sommerfeld_factor_at_300_K": 15.0}}, "hole_capture": {"reaction": "Hf_Ga–Li_Ga(+1) + h⁺ → Hf_Ga–Li_Ga(+2)", "centre": "repulsive", "energy_released_eV": {"HSE06": 0.67, "DD-r²SCAN": 1.47, "HISS": 1.29, "r²SCAN": -0.09}, "barrier_rests_on_an_extended_curve_in": "HSE06 and DD-r²SCAN", "barrier_on_the_curves_eV": {"HSE06": 0.06, "DD-r²SCAN": 0.01, "HISS": 0.0}, "Marcus's_barrier_eV": {"HSE06": 0.05, "DD-r²SCAN": 0.0, "HISS": 0.0, "r²SCAN": 0.22}, "emitted_light_eV": {"DD-r²SCAN": 0.16}, "absorbed_light_that_frees_the_carrier_eV": {"HSE06": 1.8, "DD-r²SCAN": 2.88, "HISS": 2.77, "r²SCAN": 0.62}, "doubts_on_the_cross_section": "A point charge overstates the repulsion of so heavy or weakly screened a carrier.", "direct_multiphonon_cross_section_at_300_K_cm²": {"HSE06": 3.3e-21, "DD-r²SCAN": 2.2e-20, "HISS": 2.3e-20, "r²SCAN": 1.8e-24}, "its_range_among_the_hybrids_in_decades": 0.8, "in_HSE06": {"coupling_eV_per_u½Å": 0.0078, "coupling_taken_at": "Hf_Ga–Li_Ga(+2)", "Sommerfeld_factor_at_300_K": 1.4e-05, "coefficient_at_300_K_cm³_per_s": 2e-14, "cross_section_cm²": {"150 K": 7.4e-23, "450 K": 2.1e-20}, "its_activation_energy_near_300_K_eV": 0.13}}, "agreement_between_methods": {"the_level_lies": {"in the gap's lower half": "HSE06, DD-r²SCAN and HISS", "outside the gap": "r²SCAN"}, "the_lower_barrier_on_the_curves_is": {"the hole's": "DD-r²SCAN, HISS and r²SCAN"}, "the_electron's_capture_is": {"inverted": "HSE06, DD-r²SCAN, HISS and r²SCAN"}, "the_hole's_capture_is": {"not inverted": "HSE06, HISS and r²SCAN", "inverted": "DD-r²SCAN"}, "range_of_λ_among_the_hybrids_as_percent_of_its_mean": 23}, "atoms_in_HSE06": {"orbital_that_takes_the_carrier": "By Löwdin's projections at x = 0.5 and one k-point, which can make like atoms differ, it has 71% on O4 (mostly p) and 6% on O7 (mostly p), and 2% on the half of the atoms that is furthest from the defect.", "bonds_and_near_distances_that_change_most_Å_from_+2_to_+1": ["Ga2–O4 2.041 → 1.855", "Ga1–O4 1.905 → 1.786", "O4–Li1 1.928 → 1.815", "Ga2–O11 1.951 → 2.048", "Ga1–O9 1.850 → 1.906", "O10–Ga2 2.058 → 2.112"], "columns": "atom | place at x = 0, in Å from the defect's middle | move to x = 1, in Å | moments at x = 0 and 1, in μB | Bader charges likewise", "nearest_atoms": ["Hf1 | 0.70 0.75 -1.32 | -0.05 0.01 0.04 | 0.00 0.00 | 2.78 2.78", "Li1 | -0.70 -0.75 1.32 | -0.09 0.08 -0.02 | 0.02 0.01 | 0.89 0.89", "O1 | 0.63 -0.79 0.06 | -0.01 -0.01 0.01 | 0.00 0.00 | -1.40 -1.39", "O2 | -1.81 -2.26 1.04 | -0.01 -0.01 0.02 | 0.78 0.79 | -0.82 -0.81", "O3 | -0.45 -0.72 3.21 | 0.01 -0.01 0.00 | 0.87 0.86 | -0.78 -0.77", "O4 | -1.81 0.81 1.09 | -0.03 -0.02 0.01 | 0.82 0.01 | -0.80 -1.37", "O5 | 1.01 -0.82 -2.54 | 0.01 0.02 0.01 | 0.00 0.00 | -1.36 -1.36", "O6 | 1.01 2.39 -2.49 | 0.01 -0.01 0.01 | 0.00 0.00 | -1.36 -1.36", "O7 | -1.36 0.79 -1.46 | 0.02 0.00 -0.20 | 0.07 0.00 | -1.33 -1.35", "O8 | 2.66 0.83 -0.61 | -0.01 -0.01 0.01 | 0.00 0.00 | -1.37 -1.38", "O9 | 0.52 2.32 0.17 | -0.01 0.02 0.01 | 0.00 0.00 | -1.37 -1.38", "Ga1 | -0.78 2.36 1.48 | -0.11 -0.10 -0.02 | 0.01 0.00 | 1.98 1.97", "Ga2 | -3.83 0.80 0.80 | 0.15 0.00 0.04 | 0.01 0.00 | 2.05 2.04", "O10 | -3.60 2.31 -0.57 | 0.01 0.03 -0.02 | 0.00 0.00 | -1.34 -1.34", "O11 | -5.66 0.79 0.13 | 0.06 0.00 0.00 | 0.00 0.00 | -1.35 -1.34"]}, "curves_in_HSE06": {"columns": "x | Q in u½Å | the cell's energy in eV above its own minimum, of Hf_Ga–Li_Ga(+2) | of Hf_Ga–Li_Ga(+1). Brackets mark a point that the curve leaves out, as one charge's electrons are changing their state there or before it, and a dash one that wasn't obtained.", "points": ["-1.77 | -4.59 | 2.597 | –", "-1.29 | -3.35 | 1.397 | –", "-0.84 | -2.18 | 0.597 | (1.803)", "-0.41 | -1.05 | 0.139 | 1.209", "0.00 | 0.00 | 0.000 | 0.831", "0.25 | 0.65 | 0.054 | 0.543", "0.50 | 1.30 | 0.213 | 0.260", "0.75 | 1.94 | 0.474 | 0.068", "1.00 | 2.59 | (0.811) | 0.000", "1.36 | 3.53 | (1.198) | 0.156", "1.70 | 4.42 | – | 0.619", "2.04 | 5.29 | – | 1.422", "2.37 | 6.15 | – | 2.628"]}, "host_crystal": {"primitive_cell_Å": ["0.0000 3.0398 0.0000", "-1.3888 0.0000 5.6410", "6.1283 -1.5199 0.0022"], "supercell_matrix": [[-2, -2, -1], [-4, 1, 0], [1, -1, -2]], "nearest_image_Å": 12.6, "means_over_directions_in_r²SCAN": {"optical_permittivity": 3.78, "static_permittivity": 11.0, "mean_longitudinal_optical_phonon_meV": 80}, "masses_of_one_band_and_valley_in_HSE06": {"electron": {"density_of_states": 0.27, "harmonic_mean": 0.27}, "hole": {"density_of_states": 3.7, "harmonic_mean": 3.6}}}, "notes_on_the_results": {"notes_with_values_in_HSE06_unless_they_name_another_method": ["In the search for starts Hf_Ga–Li_Ga(+2) had another spin within 0.1 eV, so its spin is undecided.", "In the search for starts this pair at +2 lay above its separated parts at every Fermi level, so there it isn't bound, and would last only while they can't move.", "In HSE06 the level stops moving along the line before it reaches the conduction band. An excited state, which an extended curve may follow, or other motions could still take it there, so this doesn't show that electrons are captured slowly.", "In HSE06 the carrier moves to other atoms on the way to the conduction band, and the curves follow it. Its first orbital might still reach the band.", "In r²SCAN the level lies outside the gap, so one of the two charges would give up its carrier to a band."]}, "run_times": ["HSE06 relaxation and search for lower electronic states in our DFT code, 3 runs (170 atoms): 28 to 55 s each on one H100.", "HSE06 in our DFT code: both charges' relaxations, the points of both curves, and the searches for lower electronic states (170 atoms): 277 s on one H100.", "HSE06 relaxation of the perfect supercell, and band edges in the primitive cell, in our DFT code (170 atoms): 19 s on one H200.", "HSE06 electron–phonon couplings with the band edges in our DFT code (170 atoms): 232 s on one H100.", "DD-r²SCAN in our DFT code: both charges' relaxations, the points of both curves, and the searches for lower electronic states (170 atoms): 394 s on one H100.", "DD-r²SCAN relaxation of the perfect supercell, and band edges in the primitive cell, in our DFT code (170 atoms): 17 s on one H200.", "HISS in our DFT code: both charges' relaxations, the points of both curves, and the searches for lower electronic states (170 atoms): 402 s on one H100.", "HISS relaxation of the perfect supercell, and band edges in the primitive cell, in our DFT code (170 atoms): 51 s on one H200.", "r²SCAN in our DFT code: both charges' relaxations, the points of both curves, and the searches for lower electronic states (170 atoms): 1,701 s on 32 vCPUs (AMD EPYC 9755).", "r²SCAN relaxation of the perfect supercell, and band edges in the primitive cell, in our DFT code (170 atoms): 20 s on 32 vCPUs (AMD EPYC)."]}